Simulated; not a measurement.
{"formula": "HgGeSe", "space_group": "C2/m", "property": "plasma frequency and Fermi velocity", "method": {"name": "r²SCAN+rVV10", "program": "The DFT code and BoltzTraP2 26.3.1", "known_error": "In our tests on 28 metals, its plasma frequencies missed the measured ones by 13% in the median and were mostly too high, most of all in the magnets Fe and FeSn, at 1.7 and 2.6 times the measured."}, "notes": ["BoltzTraP2 interpolated the bands from 388 irreducible k-points. The sums over the Fermi surface are at 300 K, without spin–orbit coupling. The plasma frequency is Drude's, unscreened. All electrons are taken to have one mean free path λ, which isn't calculated. Correlations that make electrons heavier are left out."], "caution": "The crystal's structure or ground state is in some doubt; see the notes after the results.", "structure": {"cell": {"a": 17.924, "b": 3.582, "c": 5.022, "beta": 87.39}, "sites": [["Hg", "4i", 0.0407, 0, 0.2373], ["Ge", "4i", 0.3288, 0, 0.6037], ["Se", "4i", 0.1851, 0, 0.7471]], "relaxed_in": "r²SCAN+rVV10", "starting_structure": "a calculated one from the Alexandria database"}, "values": {"plasma_frequency_eV": 1.72, "rms_fermi_velocity_1e5_m_per_s": 5.26, "resistivity_times_mean_free_path_1e-16_ohm_m2": 98.3, "lowest_plasma_frequency_eV": 1.1, "highest_plasma_frequency_eV": 2.35, "resistivity_times_mean_free_path_along_best_axis_1e-16_ohm_m2": 59.1, "resistivity_times_mean_free_path_along_worst_axis_1e-16_ohm_m2": 165}, "ground_state": {"method": "r²SCAN+rVV10", "program": "dft", "energy_above_hull_meV_per_atom": 131, "magnetic_order": "none"}, "notes_on_the_results": {"notes": ["The plasma frequency is 2.35 eV at 16° from [101], 1.45 at 31° from the normal to the ab plane and 1.10 along b, with a root mean square of 1.72. On their own k-mesh, these sums have 0.11 states per eV and atom at the Fermi level.", "The resistivity times λ is 59.1 × 10⁻¹⁶ Ω m² at 16° from [101], 133 at 31° from the normal to the ab plane and 165 along b, with a harmonic mean of 98.3.", "The remaining notes are on the crystal's structure and ground state.", "The crystal's relaxation moved far from the starting structure.", "The crystal's strongest bonds, judged by their lengths, formed chains before its relaxation, and now form a three-dimensional network.", "Another structure of this formula, one from Alexandria in space group P2_1/m, lies 59 meV per atom below the crystal."]}, "run_times": {"this_property": ["r²SCAN+rVV10 single point with band energies, 3 runs (6 atoms, 288 k-points): from 9 s (bands at 138 k-points) to 16 s (bands at 388 k-points) on 16 vCPUs (AMD EPYC), summing to 40 s.", "BoltzTraP2, band interpolation and Boltzmann transport, 2 runs (6 atoms): 4 s (2 bands, 138 irreducible k-points) and 5 s (3 bands, 388 irreducible k-points) on 4 vCPUs (Intel Xeon).", "Together these used 11 vCPU-minutes."]}}